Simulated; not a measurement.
{"formula": "C13H21Cl2FN2Pd", "space_group": "P-1", "property": "spin–orbit splittings at the band edges", "method": {"name": "r²SCAN with spin–orbit coupling", "program": "dft", "known_error": "In our tests on 11 semiconductors with no atom heavier than tellurium, r²SCAN's split-off energies were typically 5% under the measured ones (in Carrier and Wei, arXiv:cond-mat/0403409), while its gaps are usually too narrow, and its spin splittings have had only one test against measurement (Sakano et al., arXiv:1205.3005)."}, "notes": ["The bands, and so the gap, were made self-consistent with spin–orbit coupling, with no atom moved.", "The crystal has an inversion, which with time reversal keeps every level twofold, so no band's spins are split.", "Coordinates of k are in the reciprocal axes of the conventional cell.", "The remaining notes are on the crystal's structure and ground state.", "In a crystal of molecules, the gap in r²SCAN+rVV10 was typically 35 to 45% narrower than by G₀W₀ in our tests."], "structure": {"cell": {"a": 8.334, "b": 9.377, "c": 11.414, "alpha": 105.78, "beta": 95.47, "gamma": 115.79}, "sites": [["N", "2i", 0.013, 0.3681, 0.2748], ["N", "2i", 0.4786, 0.0629, 0.2877], ["H", "2i", 0.0127, 0.4145, 0.7048], ["H", "2i", 0.0329, 0.8049, 0.9034], ["H", "2i", 0.0597, 0.1754, 0.5536], ["H", "2i", 0.087, 0.5362, 0.1707], ["H", "2i", 0.0843, 0.1745, 0.2241], ["H", "2i", 0.1238, 0.556, 0.4553], ["H", "2i", 0.1761, 0.387, 0.436], ["H", "2i", 0.1997, 0.0758, 0.5842], ["H", "2i", 0.2036, 0.3453, 0.1706], ["H", "2i", 0.1942, 0.4705, 0.9882], ["H", "2i", 0.2342, -0.0037, 0.1572], ["H", "2i", 0.289, 0.5459, 0.3704], ["H", "2i", 0.2649, 0.1298, 0.9672], ["H", "2i", 0.2877, 0.1095, 0.3794], ["H", "2i", 0.2916, 0.8513, 0.3282], ["H", "2i", 0.3671, 0.9018, 0.0987], ["H", "2i", 0.4551, 0.8215, 0.2471], ["H", "2i", 0.462, 0.2879, 0.3547], ["H", "2i", 0.4725, 0.052, 0.5912], ["H", "2i", 0.4743, 0.363, 0.9065], ["H", "2i", 0.4818, 0.7849, 0.5279], ["Pd", "2i", 0.2398, 0.7944, 0.6985], ["C", "2i", 0.0224, 0.5186, 0.783], ["C", "2i", 0.0709, 0.2642, 0.1857], ["C", "2i", 0.1596, 0.4706, 0.3917], ["C", "2i", 0.1656, 0.1769, 0.6192], ["C", "2i", 0.2127, 0.6156, 0.8672], ["C", "2i", 0.2828, 0.5761, 0.9622], ["C", "2i", 0.3325, 0.7493, 0.8347], ["C", "2i", 0.375, 0.0197, 0.1566], ["C", "2i", 0.4101, 0.1995, 0.0146], ["C", "2i", 0.4332, 0.1761, 0.3792], ["C", "2i", 0.4338, 0.91, 0.3194], ["C", "2i", 0.4706, 0.6692, 0.0209], ["C", "2i", 0.4796, 0.1585, 0.1088], ["Cl", "2i", 0.0775, 0.1482, 0.7527], ["Cl", "2i", 0.3668, 0.3772, 0.662], ["F", "2i", 0.1474, 0.8337, 0.5385]], "relaxed_in": "r²SCAN+rVV10", "starting_structure": "a measured one from the Crystallography Open Database"}, "values": {"r²SCAN_gap_without_the_coupling_eV": 3.51, "r²SCAN_gap_with_the_coupling_eV": 3.48, "valence_top_at": "Γ", "conduction_bottom_at": "near k = (0.08, −0.33, 0.33)", "valence_spin_splitting_meV": 0, "valence_spin_splitting_coefficient_α_eV_Å": 0, "conduction_spin_splitting_meV": 0, "conduction_spin_splitting_coefficient_α_eV_Å": 0}, "ground_state": {"method": "r²SCAN+rVV10", "program": "dft", "energy_above_hull_meV_per_atom": 225, "magnetic_order": "none"}, "notes_on_the_results": {"notes": ["Without the coupling, neither edge is a threefold level that lies clear of the other bands, so no split-off energy is given."]}, "run_times": {"this_property": ["r²SCAN single point, 2 runs (80 atoms): 9 s (18 k-points) and 18 s (60 k-points) on 16 vCPUs (AMD EPYC).", "r²SCAN single point with band energies, 3 runs (80 atoms, 18 k-points): from 10 s (bands at 15 k-points) to 46 s (bands at 23 k-points) on 16 vCPUs, summing to 86 s.", "r²SCAN+SOC single point with band energies (80 atoms, 18 k-points, with a search for the band edges over many further k-points): 33 s on 16 vCPUs (AMD EPYC).", "Together these used 39 vCPU-minutes."]}}